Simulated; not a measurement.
{"material": "amorphous As₃₉Ge₂₆S₃₅", "family": "infrared chalcogenide glasses", "design": {"base": "As", "second": "S", "second_percent": 35, "third": "Ge", "third_percent": 26, "fourth": null, "fourth_percent": 0}, "nominal_atomic_percent": {"As": 39.0, "Ge": 26.0, "S": 35.0}, "method": "One cell of this glass, which learned potentials quenched from the melt and DFT then relaxed. One cell's values scatter about the glass's. The melts were cooled under a load, which was chosen to bring six trial glasses near their measured densities. So fast a quench leaves more disorder than a real glass has, and the composition may really crystallise or unmix. VASP then calculated the cells in r²SCAN+rVV10 at one k-point, without spin. A cell counts as relaxed if no force is over 0.15 eV/Å. A learned potential proposes how the ions follow a strain or a field, and directions in which it slides are pinned. That can leave one cell's modulus a fifth too high. The moduli are Voigt's averages, an upper bound. Neighbours are counted within 0.4 Å of the sum of their covalent radii but not across four-membered rings, and their means are over the atoms. The mean bond length averages each kind of bond's median. The formation energy is from the elements' crystals and molecules, whose runs had their own cutoff and k-meshes, with no correction. The electrons' responses are plain r²SCAN's. The spectrum is of independent electrons on a finer mesh, with the empty bands raised by HSE06's shift. Tauc's line is fitted where α is 100,000 to 400,000 per cm. The index is at 1550 nm, from that spectrum alone. The index leaves out the defects' absorption, below the Tauc gap or under 0.25 eV in r²SCAN. A nearly gapless cell's index can be a fifth from the others'.", "check_against_measurements": {"summary": "Against measurements on chalcogenide films and glasses, this method's mean error, and its root-mean-square error in a change, were: density 3% low and 4% (32 cases, and 1 with no value); Young's modulus 14% low and 20% (32 cases); index 7% high and 11% (18 cases); dielectric constant κ 4% high and 24% (8 cases, and 2 with no value); Tauc gap 22% low and 29% (27 cases). Over amorphous materials of all sorts, they were 1% high and 2% for 50 bond lengths, and 1% high and 13% for 53 coordination numbers. Between like materials the Tauc gap did no better than predicting no change. There were too few cases to judge dielectric constant κ. No formation energy or thermal conductivity was compared.", "properties": {"density": {"bar": "met", "least_change_taken_as_resolved": "10%"}, "Young's modulus": {"bar": "missed, with an error in a change of 20%, against a bar of 13% and 44% for predicting no change", "least_change_taken_as_resolved": "22%"}, "refractive index": {"bar": "missed, with an error in a change of 11%, against a bar of 3.5% and 22% for predicting no change", "least_change_taken_as_resolved": "13%"}, "mean bond length": {"bar": "missed, with an error in a change of 2.7% among films, against a bar of 2% and 22% for predicting no change", "least_change_taken_as_resolved": "4%"}, "mean coordination number": {"bar": "missed, with an error in a change of 13% (15% among films), against a bar of 10% and 69% for predicting no change", "least_change_taken_as_resolved": "17%"}}, "failed": {"Tauc gap, between like materials": "an error in a change of 29%, against a bar of 9% and 24% for predicting no change"}}, "atoms_in_the_cell": {"As": 38, "Ge": 25, "S": 34}, "density_g_per_cm3": 3.939, "youngs_modulus_gpa": 31.002, "mean_coordination": 2.907, "mean_bond_length_angstrom": 2.373, "formation_energy_ev_per_atom": -0.1, "static_dielectric_constant": 11.508, "refractive_index": 3.006, "tauc_gap_ev": 1.472, "bulk_modulus_gpa": 21.305, "shear_modulus_gpa": 12.327, "electronic_dielectric_constant": 8.513, "hse06_gap_between_levels_at_gamma_ev": 1.245, "failures": [], "structure_from_the_learned_potential": {"cubic_cell_side_angstrom": 13.442, "positions_angstrom": {"As": [[1.184, 6.727, 10.313], [6.041, 1.041, 12.783], [10.234, 3.959, 1.35], [11.531, 0.271, 10.865], [8.145, 2.311, 12.751], [7.085, 12.447, 0.234], [7.073, 12.313, 3.521], [10.333, 10.856, 0.036], [10.783, 13.306, 13.223], [10.327, 10.812, 8.344], [8.654, 5.943, 7.159], [4.495, 6.643, 11.068], [0.356, 1.28, 10.955], [6.722, 4.238, 13.336], [6.01, 1.312, 6.709], [5.28, 10.844, 0.801], [2.469, 6.279, 12.43], [9.014, 9.212, 4.915], [6.782, 2.461, 2.963], [0.531, 4.517, 9.422], [10.431, 4.46, 10.798], [3.226, 6.409, 8.936], [11.667, 4.904, 8.704], [10.92, 11.833, 6.157], [5.842, 0.784, 9.169], [10.013, 2.121, 9.963], [11.643, 2.482, 8.086], [8.467, 11.503, 5.726], [4.617, 12.434, 3.604], [13.36, 3.593, 11.572], [4.157, 9.725, 12.272], [5.219, 2.67, 1.08], [7.867, 10.931, 8.084], [11.387, 9.943, 4.596], [8.029, 13.074, 9.324], [4.321, 3.179, 6.717], [5.695, 10.126, 10.403], [8.838, 1.949, 1.668]], "Ge": [[7.369, 11.664, 11.326], [10.159, 8.319, 8.028], [9.57, 8.016, 11.427], [10.251, 5.451, 3.332], [12.702, 10.071, 13.105], [7.282, 9.872, 3.224], [1.729, 8.958, 6.928], [5.374, 4.375, 11.265], [10.241, 3.177, 6.183], [11.761, 6.472, 0.507], [2.184, 3.856, 12.347], [12.184, 8.691, 6.638], [12.061, 1.851, 3.666], [8.438, 5.346, 9.59], [1.15, 0.844, 13.25], [4.712, 12.04, 9.184], [1.942, 1.099, 4.358], [4.358, 13.084, 5.991], [3.952, 10.023, 3.94], [5.543, 5.151, 5.758], [6.531, 4.882, 3.485], [12.889, 13.024, 1.064], [2.437, 11.433, 11.688], [1.756, 4.707, 5.056], [3.39, 6.669, 3.11]], "S": [[7.67, 7.249, 10.602], [13.327, 7.982, 13.171], [11.567, 7.127, 2.768], [2.174, 10.337, 5.245], [9.735, 7.613, 0.104], [0.143, 2.454, 5.145], [8.214, 6.365, 3.503], [0.473, 7.201, 6.324], [6.702, 3.887, 9.54], [1.938, 2.665, 0.814], [3.477, 8.578, 8.281], [10.019, 1.675, 4.554], [1.577, 5.464, 2.845], [6.522, 6.671, 7.112], [11.282, 7.859, 10.07], [9.405, 10.442, 11.424], [4.928, 11.246, 7.118], [3.569, 3.002, 4.567], [11.284, 4.948, 5.26], [5.778, 8.93, 4.618], [2.306, 0.313, 6.501], [0.057, 10.164, 7.776], [2.95, 12.978, 13.226], [12.457, 13.164, 3.243], [0.224, 10.961, 1.44], [2.552, 12.244, 9.611], [8.132, 3.709, 6.602], [12.213, 3.03, 1.76], [3.689, 6.477, 5.361], [5.182, 5.941, 2.003], [6.869, 9.231, 1.084], [0.245, 11.015, 11.322], [3.057, 8.739, 2.295], [3.691, 2.89, 10.974]]}}, "structure_relaxed_by_dft": {"cubic_cell_side_angstrom": 13.435, "positions_angstrom": {"As": [[1.187, 6.75, 10.329], [6.051, 1.025, 12.726], [10.185, 3.942, 1.374], [11.52, 0.262, 10.866], [8.167, 2.287, 12.721], [7.113, 12.433, 0.187], [7.106, 12.244, 3.529], [10.406, 10.797, 0.033], [10.784, 13.267, 13.218], [10.311, 10.881, 8.316], [8.652, 5.998, 7.158], [4.486, 6.643, 11.073], [0.376, 1.254, 10.904], [6.734, 4.213, 13.329], [6.058, 1.338, 6.691], [5.31, 10.846, 0.769], [2.476, 6.278, 12.465], [9.01, 9.169, 4.956], [6.782, 2.434, 2.978], [0.519, 4.532, 9.387], [10.35, 4.478, 10.863], [3.214, 6.394, 8.935], [11.6, 4.908, 8.75], [10.891, 11.898, 6.096], [5.852, 0.834, 9.161], [9.971, 2.125, 10.024], [11.602, 2.481, 8.134], [8.457, 11.482, 5.677], [4.638, 12.401, 3.567], [13.341, 3.565, 11.531], [4.228, 9.721, 12.228], [5.229, 2.614, 1.067], [7.838, 10.965, 8.008], [11.357, 9.961, 4.57], [8.056, 13.133, 9.263], [4.328, 3.159, 6.746], [5.729, 10.155, 10.365], [8.828, 1.914, 1.666]], "Ge": [[7.459, 11.659, 11.28], [10.075, 8.365, 8.069], [9.59, 8.013, 11.427], [10.206, 5.418, 3.352], [12.77, 10.045, 13.109], [7.289, 9.778, 3.211], [1.7, 8.969, 6.98], [5.382, 4.384, 11.251], [10.215, 3.164, 6.211], [11.79, 6.441, 0.547], [2.181, 3.857, 12.315], [12.13, 8.692, 6.663], [12.031, 1.838, 3.694], [8.406, 5.399, 9.586], [1.151, 0.848, 13.216], [4.73, 12.077, 9.145], [1.919, 1.107, 4.34], [4.403, 13.096, 5.95], [3.924, 9.993, 3.948], [5.515, 5.175, 5.777], [6.482, 4.86, 3.505], [12.902, 13.016, 1.062], [2.476, 11.414, 11.657], [1.754, 4.694, 5.099], [3.353, 6.649, 3.102]], "S": [[7.652, 7.293, 10.635], [13.384, 7.954, 13.226], [11.499, 7.132, 2.817], [2.131, 10.312, 5.245], [9.791, 7.663, 0.119], [0.114, 2.403, 5.202], [8.17, 6.347, 3.474], [0.439, 7.19, 6.442], [6.644, 3.975, 9.454], [1.943, 2.669, 0.794], [3.463, 8.594, 8.303], [9.982, 1.642, 4.579], [1.517, 5.46, 2.883], [6.515, 6.739, 7.077], [11.294, 7.831, 10.053], [9.511, 10.446, 11.371], [4.992, 11.257, 7.077], [3.599, 3.006, 4.579], [11.275, 4.926, 5.287], [5.755, 8.898, 4.621], [2.332, 0.27, 6.461], [0.013, 10.201, 7.785], [2.966, 12.958, 13.202], [12.48, 13.154, 3.25], [0.259, 10.952, 1.466], [2.559, 12.201, 9.561], [8.107, 3.74, 6.586], [12.201, 3.036, 1.802], [3.645, 6.506, 5.357], [5.132, 5.889, 1.986], [6.879, 9.208, 1.053], [0.275, 11.006, 11.3], [3.034, 8.735, 2.273], [3.7, 2.886, 10.965]]}}, "run_times": ["melt and quench on a learned NEP in LAMMPS, and an anneal on PET-MAD-S 1.6, 6 runs (97 to 103 atoms): 1,033 to 1,177 s each on 4 vCPUs (AMD EPYC, Intel Xeon).", "r²SCAN+rVV10 relaxation in VASP, 6 runs (97 to 103 atoms): 274 to 650 s each on 16 vCPUs (AMD EPYC).", "r²SCAN response to a field in VASP, 4 runs (97 to 103 atoms): 1,177 to 3,055 s each on 16 vCPUs (AMD EPYC, Intel Xeon).", "r²SCAN+rVV10 force constants in VASP, 4 runs (97 to 103 atoms): 517 to 729 s each on 16 vCPUs (AMD EPYC).", "r²SCAN+rVV10 elastic constants in VASP, 6 runs (97 to 103 atoms): 800 to 1,132 s each on 16 vCPUs (AMD EPYC, Intel Xeon).", "HSE06 levels in VASP, 4 runs (97 to 103 atoms): 124 to 199 s each on 16 vCPUs (AMD EPYC, Intel Xeon).", "r²SCAN optical spectrum in VASP, 4 runs (97 to 103 atoms): 320 to 938 s each on 16 vCPUs (AMD EPYC, Intel Xeon)."]}